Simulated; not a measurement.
{"formula": "Na3RuBr7", "space_group": "Cm", "property": "effective masses", "method": {"name": "r²SCAN+rVV10 without spin–orbit coupling or phonons, as the bare bands' conductivity masses, averaged over each edge's carriers at 300 K", "program": "The DFT code and BoltzTraP2 26.3.1"}, "notes": ["A carrier's mass is the harmonic mean over directions.", "The distance to the next band is the least at one k-point, among the states within 0.1 eV of the edge.", "The moments are held in their order, which a real crystal may have lost at 300 K. Another order, even of nearly the same energy, can halve or double a heavy mass.", "Values are capped at 50 mₑ. A heavier mass is only rough, and the interpolation's noise can make it far too light.", "The remaining notes are on the crystal's structure and ground state.", "Without a U, the gap in r²SCAN+rVV10 of a compound with moments on an open d shell can be several times too narrow.", "r²SCAN+rVV10 can choose the wrong magnetic order, or give one to a crystal that really has none."], "caution": "Some of these results are doubtful; see the notes after them.", "values": {"electron_mass_mₑ": 4.2, "electron_masses_by_direction_mₑ": {"along a": 2.1, "along b": 4.2, "normal to the ab plane": "over 50"}, "electron_density_of_states_mass_mₑ": 3.7, "effective_density_of_conduction_states_at_300_K_per_cm3": 1.8e+20, "distance_to_the_next_conduction_band_of_its_spin_eV": 0.07, "hole_mass_mₑ": 4.7, "hole_masses_by_direction_mₑ": {"along a": 2.5, "along b": 4.4, "normal to the ab plane": "over 50"}, "hole_density_of_states_mass_mₑ": 4.1, "effective_density_of_valence_states_at_300_K_per_cm3": 2e+20, "distance_to_the_next_valence_band_of_its_spin_eV": 0.44}, "structure": {"cell": {"a": 11.297, "b": 8.773, "c": 7.05, "beta": 94.24}, "sites": [["Na", "2a", 0, 0, 0], ["Na", "4b", 0.1708, 0.2741, 0.4686], ["Ru", "2a", 0.6631, 0, 0.969], ["Br", "2a", 0.0635, 0, 0.3889], ["Br", "2a", 0.5308, 0, 0.2392], ["Br", "2a", 0.8004, 0, 0.6973], ["Br", "4b", 0.035, 0.302, 0.801], ["Br", "4b", 0.2894, 0.2971, 0.1206]], "relaxed_in": "r²SCAN+rVV10", "starting_structure": "a calculated one from the Alexandria database"}, "ground_state": {"method": "r²SCAN+rVV10", "program": "dft", "energy_above_hull_meV_per_atom": 76, "magnetic_order": "antiferromagnetic", "kind_of_order_is_decided_in_this_method": false}, "notes_on_the_results": {"notes": ["Electrons: 2.09 mₑ along a, 4.19 along b and 3400 normal to the ab plane, with a harmonic mean of 4.19. Their density-of-states mass, with all bands and valleys, is 3.71 mₑ. At the edge's own wavevector, the next band of its spin lies 0.20 eV higher. Among the states within 0.1 eV of the edge, that vertical distance falls to about 0.07 eV.", "Holes: 2.49 mₑ along a, 4.37 along b and 96 normal to the ab plane, with a harmonic mean of 4.69. Their density-of-states mass, with all bands and valleys, is 4.05 mₑ. At the edge's own wavevector, the next band of its spin lies 0.53 eV lower. Among the states within 0.1 eV of the edge, that vertical distance falls to about 0.44 eV.", "The gap of these bands, 0.35 eV, is well under HSE06's, 1.57, so their edges may be other states than the real ones, or have other shapes.", "The magnetic cell is twice as large as the crystal's primitive cell. That folds the bands, so the next band can be the same one, brought from another wavevector.", "The remaining notes are on the crystal's structure and ground state.", "The magnetic order is undecided, since the lowest states are too close to rank with confidence. The spins lie 7.0 Å or more apart and hardly couple, so they would be paramagnetic at all but the lowest temperatures.", "The gap depends on the order: in r²SCAN+rVV10 and on the same k-points, another state, with a net moment of 2.0 μB per formula unit, has a gap that is 0.12 eV narrower.", "The ground state leaves out spin–orbit coupling, which is strong on Ru, and can change or remove the moments, and with them the order and any gap."], "on_the_method": {"known_error": "We have no test on magnets or on bands as narrow as its electrons' and holes', whose masses depend strongly on the functional, and whose real carriers often hop as small polarons."}}, "run_times": {"this_property": ["r²SCAN+rVV10 single point with band energies, 4 runs (22 atoms, 60 k-points, spin-polarised): from 36 s (bands at 30 k-points) to 7.1 min (bands at 320 k-points) on 16 vCPUs, summing to 13 min.", "BoltzTraP2, band interpolation and Boltzmann transport (22 atoms, 8 bands, 194 irreducible k-points): 3 s on 4 vCPUs (AMD EPYC).", "Together these used 3.5 vCPU-hours."]}}